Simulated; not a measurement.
{"formula": "Ga2VBr8", "space_group": "C2/m", "property": "electric field gradients and quadrupole couplings", "method": {"name": "r²SCAN+U+rVV10 (U = 1 eV on V)", "program": "dft", "known_error": "In our tests on 74 crystals, none a known magnet or with a U, 83 quadrupole couplings lay typically 10% from the measured ones, but small ones can be far off, and in four salts with nearly degenerate d orbitals Fe's Mössbauer splittings were mostly 1.6 to 3 times too large."}, "notes": ["The gradients are for atoms at rest. Vzz is the tensor's principal value of largest size. A coupling is the size of eQVzz/h, for the isotope's tabulated quadrupole moment Q (Stone, IAEA, INDC(NDS)-0833, 2021). A site's number counts its element's sites in the structure's order.", "The gradients are those of the magnetic state, whose order, uneven filling of the orbitals or slight distortion can give a site a gradient or an asymmetry that the structure's symmetry forbids. Where it makes a site's atoms differ, the largest is given. An NQR line leaves out the hyperfine field of that order, which would split it.", "The remaining notes are on the crystal's structure and ground state.", "In our tests on five chlorides and bromides, the gap in r²SCAN with a U was up to 1.5 eV too narrow.", "r²SCAN+U+rVV10 can choose the wrong magnetic order, or give one to a crystal that really has none."], "caution": "Some of these results are doubtful; see the notes after them.", "structure": {"cell": {"a": 13.264, "b": 7.996, "c": 6.276, "beta": 93.39}, "sites": [["Ga", "4i", 0.1759, 0, 0.6195], ["V", "2a", 0, 0, 0], ["Br", "4i", 0.1725, 0, 0.2434], ["Br", "4i", 0.3425, 0, 0.7354], ["Br", "8j", 0.0837, 0.226, 0.7578]], "relaxed_in": "r²SCAN+U+rVV10 (U = 1 eV on V)", "starting_structure": "a calculated one from the Open Quantum Materials Database"}, "values": {"sites": {"Ga": {"Vzz_1e21_V_per_m2": -3.99, "asymmetry": 0.56, "isotope": "69Ga", "quadrupole_coupling_size_MHz": 16.5, "highest_NQR_line_MHz": 8.67}, "V": {"Vzz_1e21_V_per_m2": 0.75, "asymmetry": 0.0, "isotope": "51V", "quadrupole_coupling_size_MHz": 0.94, "highest_NQR_line_MHz": 0.201}, "Br1": {"Vzz_1e21_V_per_m2": 37.2, "asymmetry": 0.47, "Vzz_axis": "towards a neighbouring Ga", "isotope": "79Br", "quadrupole_coupling_size_MHz": 278, "highest_NQR_line_MHz": 144}, "Br2": {"Vzz_1e21_V_per_m2": 45.4, "asymmetry": 0.02, "Vzz_axis": "towards a neighbouring Ga", "isotope": "79Br", "quadrupole_coupling_size_MHz": 339, "highest_NQR_line_MHz": 169}, "Br3": {"Vzz_1e21_V_per_m2": 32.0, "asymmetry": 0.82, "Vzz_axis": "towards a neighbouring Ga", "isotope": "79Br", "quadrupole_coupling_size_MHz": 239, "highest_NQR_line_MHz": 132}}}, "ground_state": {"method": "r²SCAN+U+rVV10", "program": "dft", "energy_above_hull_meV_per_atom": 0, "magnetic_order": "antiferromagnetic"}, "notes_on_the_results": {"notes": ["By Löwdin's projections, Br1's p orbital along the axis of Vzz holds 1.55 electrons, and the two across it 1.88 each on average; Br2's p orbital along the axis of Vzz holds 1.52 electrons, and the two across it 1.91 each on average; Br3's p orbital along the axis of Vzz holds 1.58 electrons, and the two across it 1.86 each on average. These counts move charge from anions to cations, so they compare only between sites with like neighbours, and to about 0.03 electron. In our tests such counts followed large changes of a gradient, but not always those of about 10%.", "Where the asymmetry is near 1, Vzz's sign and axis say little.", "The remaining notes are on the crystal's structure and ground state.", "The crystal's relaxation moved far from the starting structure."]}, "run_times": {"this_property": ["r²SCAN+U+rVV10 single point with electric field gradients (22 atoms, 72 k-points, spin-polarised): 45 s on 16 vCPUs (Intel Xeon).", "r²SCAN+U+rVV10 single point (22 atoms, 72 k-points, spin-polarised): 35 s on 16 vCPUs (AMD EPYC).", "Together these used 21 vCPU-minutes."]}}